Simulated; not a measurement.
{"formula": "Ag3PO4", "space_group": "P-43n", "property": "relaxed structure and ground state", "method": {"name": "r²SCAN+rVV10", "program": "dft", "in_general": "The crystal is relaxed with density functional theory in a plane-wave PAW code, using r²SCAN+rVV10, with spin. That is r²SCAN, a meta-GGA functional, with the nonlocal rVV10 term for dispersion forces. DFT starts from a learned potential's guess (PET-MAD or PET-OMat) where that lies near the starting structure, and from the starting structure too where the guess goes far. A few collinear magnetic orders are tried wherever a moment survives, and the relaxation keeps the starting symmetry unless such an order lowers it. All this is at 0 K, for perfectly ordered crystals, without zero-point energy, spin–orbit coupling or a Hubbard U."}, "structure": {"cell": {"a": 5.984}, "sites": [["Ag", "6c", 0.25, 0.5, 0], ["P", "2a", 0, 0, 0], ["O", "8e", 0.1496, 0.1496, 0.1496]], "relaxed_in": "r²SCAN+rVV10", "starting_structure": "a measured one from the Crystallography Open Database", "before_relaxation": {"space_group": "P-43n", "cell": {"a": 6.026}, "sites": [["Ag", "6c", 0.25, 0.5, 0], ["P", "2a", 0, 0, 0], ["O", "8e", 0.1486, 0.1486, 0.1486]]}}, "values": {"volume_Å3_per_atom": 13.39, "density_g_per_cm3": 6.49, "formation_energy_eV_per_atom": -1.243, "cohesive_energy_eV_per_atom": 4.3, "band_gap_eV": 0.55, "least_direct_gap_eV": 0.68, "magnetic_order": "none"}, "measured": ["Measured at an unlisted temperature: a = 6.026 Å (Masse et al., Zeitschrift für Kristallographie 144, 76, 1976; COD 1007043). The relaxed volume is 2.1% smaller. In the measured cell, the relaxed fractional coordinates put every atom within 0.01 Å of its measured place."], "notes_on_the_results": {"notes": ["Relaxed Ag₃PO₄: space group P-43n, 16 atoms in the primitive cell, 13.39 Å³ per atom, 6.49 g/cm³", "Neighbours: Ag has 4 O at 2.36 Å and 2 Ag at 2.99 Å [AgO₄, with angles of 94 and 150°]. P has 4 O at 1.55 Å. O has 1 P at 1.55 Å and 3 Ag at 2.36 Å.", "Formation energy: −1.243 eV per atom, from fcc Ag (space group Fm-3m), black P (space group Cmce; measured enthalpies usually start from red P or else from white P, which lies higher) and O₂ molecules.", "Magnetism: no moments. No lower state came from starting with parallel or opposed spins.", "Band gap (r²SCAN+rVV10): 0.55 eV, indirect, from M to Γ. The least direct gap is 0.68 eV, at Γ."]}, "run_times": {"this_calculation": ["r²SCAN+rVV10 single point, 4 runs (16 atoms): from 12 s (54 k-points, light settings) to 23 s (54 k-points, spin-polarised) on 4 vCPUs (Intel Xeon), summing to 67 s.", "r²SCAN+rVV10 relaxation (16 atoms, 5×5×5 k-mesh, 6 steps): 8 s on 16 vCPUs (Intel Xeon).", "r²SCAN+rVV10 single point with band energies, 2 runs (16 atoms, 108 k-points, bands at 51 k-points): 6 to 11 s each on 16 vCPUs (AMD EPYC).", "r²SCAN+rVV10 single point with band energies, 2 runs (16 atoms, 108 k-points): 22 s (bands at 12 k-points) and 28 s (bands at 20 k-points) on 4 vCPUs (Intel Xeon).", "Together these used 14 vCPU-minutes."]}}